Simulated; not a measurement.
{"material": "amorphous SiO₂/largely crystalline HfO₂ with an oxide layer of 50% Tm and 50% Y", "family": "dipole layers between amorphous silica and largely crystalline hafnia", "design": {"dopant": "Y", "codopant": "Tm", "share": 50}, "added_cations_1e14_per_cm2": {"Tm": 3.63, "Y": 3.63}, "method": "Learned potentials made this structure. NEP89 quenched the two films, and PET-MAD relaxed them, and then, with every mass set to 25 u, melted the middle of the stack at 5000 K, held it at 3200 K for 4.5 ps, cooled it to 1400 K in 9 ps and then to 100 K, and relaxed it. r²SCAN in our DFT code at 500 eV (PAW, Γ point, dipole correction) then relaxed it for up to 12 steps, towards 0.12 eV/Å. Atoms tagged 0 stayed where the potentials put them, and those tagged 2 moved as one body. The undoped stacks' and crystalline oxides' values were calculated beforehand in our DFT code, with the same PAW files. A threshold shift is the vacuum step of a blank, which is the same stack with a layer of HfO₂, less this stack's. The learned potential is poor for open 4f shells, so it melted Lu in place of Tm, and only the DFT relaxation tells the two apart. There Tm is trivalent, with its 4f electrons held in the core, so their levels are left out of the gap.", "check_against_measurements": "This method missed its check: for six elements, differences between mean shifts were 0.32 V off, where 0.25 was allowed and predicting no change gives 0.44. That supports a large change's direction, and not its size. The other quantities are unchecked. No measured shift was compared for Tm. Measured with Y alone, in other stacks: −0.14 V for 0.1 nm of its oxide, and −0.22 V for 0.7 nm (Zheng et al., IEEE Transactions on Electron Devices, 2022).", "limits": "There is no silicon channel, gate metal or fixed charge, and the layer was put at the interface by hand. The potentials have no explicit long-range electrostatics. PET-MAD's energies favour large dipoles more than r²SCAN's do, so it probably exaggerates differences between layers. The slab's free faces can set its gap. The melt's height is fixed by an assumed volume for each oxide, which the added thickness mostly repeats.", "note": "This is one small glass. Its step scatters from glass to glass by 0.6 to 1.2 V, depending on the layer, so only the mean of many is a prediction. A state's shares are as our DFT code divides it among the atoms, and another division would give other shares.", "caution": "Some of these results are doubtful; see the notes after them.", "zero_of_the_shifts": "The blank only adds HfO₂ to HfO₂, which should shift nothing, yet its vacuum step lies 0.26 ± 0.05 V from that of the stack with no layer, for an unknown cause. So the zero of these shifts is unsure by about that much, and those from the blank were mostly more negative than the measured ones.", "threshold_shift_of_all_cells_V": {"mean": -0.305, "standard_error": 0.077, "cells": 127, "mean_from_the_stack_with_no_layer": -0.043}, "r2SCAN": {"vacuum_step_hafnia_less_silica_eV": -0.753, "slab_gap_eV": 3.694, "highest_filled_state_shares": {"O": 0.95, "Si": 0.0, "Hf": 0.04, "Y": 0.0, "Tm": 0.0}, "lowest_empty_state_shares": {"O": 0.4, "Si": 0.04, "Hf": 0.01, "Y": 0.54, "Tm": 0.01}, "threshold_shift_V": -0.855, "largest_force_left_eV_per_angstrom": 0.23, "dopants": {"Tm": {"effective_coordination_number": 5.5, "oxygen_bond_angstrom": 2.188, "share_of_its_oxygens_on_Si": 0.62, "share_of_its_oxygens_on_Hf": 0.48}, "Y": {"effective_coordination_number": 5.27, "oxygen_bond_angstrom": 2.235, "share_of_its_oxygens_on_Si": 0.59, "share_of_its_oxygens_on_Hf": 0.59}}, "Si_O_Si_bridges": 37, "oxygens_on_one_Si": 22, "O_O_bonds": 0}, "structure_from_the_learned_potentials": {"cell_angstrom": [10.5, 10.5, 29.0], "elements": "O O O Si O Si O Si O O O Si Si O Si O Si O O Si O O O Si Si O O O Si Si O Si O Si O Si O Si O Si O O Si O Si O O O O Si O O O O O O O O O O Si O Si O Si O O O O O Si O Hf Hf O Hf O O O O O O Hf O Hf Hf O Hf O Hf O O O O O Hf Hf Hf O O Hf O Hf O O O O Hf Hf O O O Hf O O O Hf O O Hf O O O Hf O O O O O O Hf O Hf O O O Hf O O Hf O O Hf O Y Y O O Tm Y O O O Tm O O O Tm O O Tm O O Y", "tags": "11101001101000111110100100000011100101010110010010110101001111001000111022211212212212111122111211121212112121212212112221222121211121221212122111111111111111111111", "positions_angstrom": [[2.595, 5.759, 9.924], [3.293, 2.25, 11.047], [4.618, 0.096, 9.754], [3.048, 6.274, 8.474], [3.118, 5.354, 12.556], [3.704, 4.766, 6.008], [3.866, 1.414, 7.519], [1.992, 1.311, 11.338], [9.017, 6.988, 14.444], [5.513, 8.206, 5.394], [4.829, 6.453, 14.474], [8.765, 9.824, 6.327], [5.03, 0.634, 8.336], [2.208, 0.648, 5.57], [1.555, 5.253, 13.164], [5.184, 0.773, 12.21], [5.635, 7.112, 9.037], [8.115, 8.373, 12.357], [8.806, 1.862, 9.755], [8.962, 6.721, 6.518], [5.678, 5.676, 9.828], [8.94, 5.704, 7.797], [10.147, 10.12, 5.482], [2.608, 6.457, 11.387], [7.987, 1.631, 8.313], [7.657, 6.452, 5.547], [0.04, 3.918, 8.955], [5.44, 9.821, 7.444], [5.764, 9.775, 5.837], [8.961, 4.293, 8.594], [1.041, 6.338, 11.985], [5.195, 8.044, 14.758], [1.874, 0.017, 10.325], [3.611, 1.467, 5.919], [2.461, 5.691, 5.406], [3.173, 2.956, 16.612], [8.666, 0.412, 7.516], [9.159, 0.462, 15.374], [1.766, 6.825, 7.652], [0.783, 10.328, 9.089], [6.324, 6.992, 7.591], [8.012, 4.58, 9.944], [4.779, 2.271, 11.712], [6.371, 1.542, 8.386], [6.106, 6.777, 5.986], [9.137, 1.925, 14.54], [8.414, 3.063, 7.664], [5.112, 5.533, 5.583], [10.08, 9.433, 9.714], [1.471, 6.856, 6.043], [6.416, 8.172, 10.0], [0.558, 1.386, 8.642], [4.819, 0.511, 5.242], [4.718, 2.96, 13.233], [8.879, 8.308, 6.923], [5.782, 3.13, 10.747], [3.632, 4.993, 7.629], [3.628, 3.132, 5.596], [0.914, 3.828, 13.285], [0.633, 2.219, 11.088], [8.21, 8.303, 13.967], [4.37, 2.652, 17.709], [1.202, 9.896, 5.989], [1.726, 8.403, 5.509], [6.525, 4.587, 10.71], [1.096, 9.805, 7.593], [4.09, 7.516, 8.672], [7.354, 10.024, 5.51], [6.574, 5.038, 12.279], [3.369, 7.837, 11.394], [10.39, 2.403, 9.668], [10.402, 6.494, 5.776], [4.106, 9.499, 23.324], [9.362, 9.494, 23.336], [5.252, 0.746, 23.758], [8.272, 9.51, 19.596], [1.643, 4.096, 20.038], [0.326, 2.494, 21.94], [1.435, 5.955, 14.626], [5.578, 5.998, 21.939], [5.248, 4.249, 23.753], [6.958, 7.731, 20.095], [4.102, 5.996, 23.323], [8.108, 2.494, 21.753], [3.074, 9.564, 19.678], [1.443, 0.746, 22.222], [9.427, 0.742, 19.792], [10.227, 6.218, 15.74], [9.466, 7.723, 19.901], [0.451, 7.839, 18.446], [0.329, 9.496, 21.941], [8.103, 5.998, 21.752], [4.273, 0.606, 19.143], [10.046, 4.21, 16.079], [7.088, 5.996, 18.041], [1.438, 7.745, 22.218], [8.376, 2.979, 16.202], [5.934, 0.867, 17.831], [1.81, 5.856, 18.108], [2.812, 0.751, 23.697], [3.107, 2.517, 19.605], [0.005, 7.74, 23.751], [3.151, 6.028, 19.625], [5.248, 7.746, 23.755], [4.182, 4.219, 19.876], [9.782, 6.085, 17.883], [8.066, 0.746, 23.715], [5.555, 4.641, 13.963], [4.103, 2.496, 23.326], [4.187, 7.9, 19.578], [2.851, 5.992, 21.734], [1.808, 0.881, 20.042], [1.439, 4.244, 22.219], [2.857, 9.507, 21.736], [1.834, 9.417, 18.178], [5.583, 9.499, 21.944], [8.319, 2.464, 19.671], [6.969, 4.233, 20.12], [2.808, 4.247, 23.692], [9.36, 2.492, 23.336], [0.323, 5.993, 21.936], [0.922, 7.59, 16.444], [8.063, 7.747, 23.709], [6.694, 4.247, 22.235], [0.005, 4.243, 23.754], [7.074, 2.676, 17.917], [2.856, 2.494, 21.735], [9.474, 4.326, 19.831], [2.809, 7.748, 23.687], [2.047, 0.898, 12.913], [8.304, 6.063, 19.64], [6.877, 4.026, 15.296], [9.357, 5.992, 23.335], [6.929, 0.895, 20.022], [8.062, 4.245, 23.709], [8.112, 9.504, 21.753], [0.346, 4.3, 18.394], [0.009, 0.743, 23.756], [9.64, 9.336, 18.036], [6.698, 0.747, 22.238], [0.201, 0.55, 15.876], [5.582, 2.496, 21.945], [6.693, 7.747, 22.236], [1.709, 7.67, 20.106], [8.649, 8.1, 10.395], [3.037, 6.475, 16.22], [4.578, 8.18, 16.258], [6.797, 8.196, 14.743], [0.883, 2.054, 14.312], [4.196, 0.712, 14.256], [5.3, 0.667, 16.03], [8.918, 9.664, 14.486], [8.076, 0.901, 16.493], [4.864, 9.278, 11.316], [3.544, 4.317, 15.838], [2.711, 1.88, 15.5], [6.785, 9.574, 18.149], [5.779, 7.69, 18.155], [4.582, 9.077, 13.674], [9.662, 2.625, 17.979], [5.726, 4.359, 18.37], [1.932, 2.863, 17.776], [4.378, 5.983, 17.953], [0.386, 0.646, 18.129]]}, "structure_after_r2SCAN": {"cell_angstrom": [10.5, 10.5, 29.0], "elements": "O O O Si O Si O Si O O O Si Si O Si O Si O O Si O O O Si Si O O O Si Si O Si O Si O Si O Si O Si O O Si O Si O O O O Si O O O O O O O O O O Si O Si O Si O O O O O Si O Hf Hf O Hf O O O O O O Hf O Hf Hf O Hf O Hf O O O O O Hf Hf Hf O O Hf O Hf O O O O Hf Hf O O O Hf O O O Hf O O Hf O O O Hf O O O O O O Hf O Hf O O O Hf O O Hf O O Hf O Y Y O O Tm Y O O O Tm O O O Tm O O Tm O O Y", "tags": "11101001101000111110100100000011100101010110010010110101001111001000111022211212212212111122111211121212112121212212112221222121211121221212122111111111111111111111", "positions_angstrom": [[2.695, 5.824, 9.974], [3.359, 2.33, 10.842], [4.652, 0.111, 9.761], [3.048, 6.274, 8.474], [3.24, 5.6, 12.618], [3.704, 4.766, 6.008], [3.866, 1.414, 7.519], [2.116, 1.344, 11.2], [9.137, 7.821, 13.952], [5.513, 8.206, 5.394], [4.889, 6.972, 14.345], [8.765, 9.824, 6.327], [5.03, 0.634, 8.336], [2.208, 0.648, 5.57], [1.61, 5.644, 13.077], [5.352, 1.07, 12.133], [5.644, 7.198, 9.015], [7.555, 8.991, 12.203], [8.819, 1.864, 9.759], [8.962, 6.721, 6.518], [5.711, 5.782, 9.796], [8.94, 5.704, 7.797], [10.147, 10.12, 5.482], [2.894, 6.679, 11.346], [7.987, 1.631, 8.313], [7.657, 6.452, 5.547], [0.04, 3.918, 8.955], [5.44, 9.821, 7.444], [5.764, 9.775, 5.837], [8.961, 4.293, 8.594], [1.314, 6.795, 11.906], [5.249, 8.529, 14.649], [1.915, 0.026, 10.255], [3.611, 1.467, 5.919], [2.461, 5.691, 5.406], [3.178, 3.56, 16.265], [8.666, 0.412, 7.516], [9.058, 1.148, 15.069], [1.766, 6.825, 7.652], [0.786, 10.348, 9.07], [6.324, 6.992, 7.591], [8.06, 4.639, 9.958], [4.816, 2.487, 11.59], [6.371, 1.542, 8.386], [6.106, 6.777, 5.986], [9.115, 2.609, 14.259], [8.414, 3.063, 7.664], [5.112, 5.533, 5.583], [10.072, 9.486, 9.727], [1.471, 6.856, 6.043], [6.55, 8.262, 9.851], [0.56, 1.406, 8.633], [4.819, 0.511, 5.242], [4.622, 3.241, 13.057], [8.879, 8.308, 6.923], [5.832, 3.294, 10.628], [3.632, 4.993, 7.629], [3.628, 3.132, 5.596], [0.892, 4.259, 13.048], [0.686, 2.219, 11.083], [8.047, 8.992, 13.759], [4.367, 3.331, 17.383], [1.202, 9.896, 5.989], [1.726, 8.403, 5.509], [6.562, 4.736, 10.689], [1.096, 9.805, 7.593], [4.09, 7.516, 8.672], [7.354, 10.024, 5.51], [6.516, 5.263, 12.222], [3.893, 7.889, 11.326], [10.397, 2.415, 9.672], [10.402, 6.494, 5.776], [4.123, 10.25, 22.989], [9.38, 10.245, 23.001], [5.27, 1.497, 23.423], [8.313, 10.234, 19.278], [1.648, 4.831, 19.691], [0.343, 3.245, 21.604], [1.389, 6.37, 14.505], [5.595, 6.749, 21.604], [5.266, 5.0, 23.418], [6.98, 8.45, 19.765], [4.119, 6.746, 22.988], [8.126, 3.245, 21.418], [3.08, 10.304, 19.347], [1.461, 1.497, 21.886], [9.462, 1.473, 19.449], [10.168, 6.986, 15.424], [9.501, 8.465, 19.581], [0.482, 8.587, 18.108], [0.346, 10.247, 21.606], [8.121, 6.749, 21.417], [4.305, 1.332, 18.89], [9.815, 5.036, 15.775], [7.109, 6.713, 17.704], [1.455, 8.496, 21.882], [8.322, 3.681, 15.888], [5.975, 1.576, 17.617], [1.812, 6.601, 17.802], [2.829, 1.502, 23.361], [3.1, 3.27, 19.28], [0.023, 8.491, 23.416], [3.165, 6.755, 19.308], [5.265, 8.497, 23.419], [4.2, 4.942, 19.549], [9.797, 6.866, 17.556], [8.084, 1.497, 23.379], [5.26, 5.035, 13.836], [4.12, 3.246, 22.99], [4.188, 8.625, 19.248], [2.868, 6.744, 21.399], [1.816, 1.626, 19.691], [1.457, 4.995, 21.883], [2.874, 10.258, 21.401], [1.857, 10.163, 17.824], [5.601, 10.25, 21.609], [8.372, 3.204, 19.352], [6.998, 4.989, 19.786], [2.826, 4.998, 23.357], [9.377, 3.243, 23.0], [0.34, 6.744, 21.6], [0.954, 8.296, 16.077], [8.08, 8.498, 23.374], [6.711, 4.998, 21.9], [0.022, 4.994, 23.418], [7.114, 3.379, 17.648], [2.873, 3.245, 21.4], [9.504, 5.074, 19.495], [2.826, 8.499, 23.351], [2.198, 1.035, 12.788], [8.319, 6.806, 19.311], [6.66, 4.546, 15.148], [9.375, 6.743, 23.0], [6.966, 1.636, 19.703], [8.079, 4.996, 23.374], [8.129, 10.255, 21.418], [0.335, 5.051, 18.046], [0.027, 1.494, 23.421], [9.656, 10.062, 17.702], [6.715, 1.498, 21.903], [0.121, 1.08, 15.504], [5.6, 3.247, 21.61], [6.71, 8.498, 21.901], [1.722, 8.422, 19.77], [8.621, 8.252, 10.509], [3.009, 7.107, 15.949], [4.488, 8.828, 16.04], [6.857, 8.693, 14.821], [0.903, 2.381, 13.895], [4.208, 1.107, 14.113], [5.297, 1.248, 15.857], [8.664, 10.448, 14.077], [8.061, 1.588, 16.246], [5.305, 9.487, 11.386], [3.63, 4.864, 15.404], [2.667, 2.426, 15.228], [6.812, 10.278, 17.868], [5.796, 8.397, 17.853], [4.694, 9.51, 13.525], [9.708, 3.35, 17.638], [5.752, 5.057, 18.021], [1.941, 3.649, 17.399], [4.378, 6.665, 17.626], [0.392, 1.371, 17.768]]}, "notes_on_the_results": {"known_limit": "Where our DFT code holds a lanthanide's 4f shell in the core, it uses pslibrary's PAW files with an added f projector. That projector was set by agreement with VASP, so a repeat in VASP isn't wholly independent. "}, "run_times": ["melt and quench of 2 cells with the learned potential PET-MAD, 64 runs (164 atoms): 2,358 to 5,002 s each on 4 vCPUs (AMD EPYC, Intel Xeon).", "r²SCAN relaxation in our DFT code, 128 runs (164 atoms): 153 to 1,364 s each on 16 vCPUs (AMD EPYC, Intel Xeon).", "HSE06 single point in our DFT code, 4 runs (164 atoms): 832 to 1,126 s each on 16 vCPUs (AMD EPYC, Intel Xeon)."]}